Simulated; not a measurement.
{"formula": "FePd6Cu2", "space_group": "C2/m", "property": "orbital make-up of the electronic states", "method": {"name": "r²SCAN, with Löwdin's projections of the states", "program": "our DFT code", "known_error": "In our tests on 61 crystals, our DFT code and VASP agreed within 0.05 eV on a centre and 1 point on a share nine times in ten, but another choice of orbitals often changes a share by 10 to 60% of itself, and typically moves a centre by 0.1 eV, or by 0.3 for an early metal's d and 0.7 for a metal's p."}, "notes": ["Our DFT code projects the states on free atoms' orbitals, made orthogonal by Löwdin's method, and our own script averages over energy, so counts and shares are approximate.", "A shell's centre is the mean energy of the middle 80% of its filled states, over all its element's atoms, and its marks are the means around their 10% and 90% points. Its count includes its share of the bonds, so a formally empty shell has one too.", "Energies are from the Fermi level, and states are counted down to −12 eV. A shell may have gaps between its marks, so its centre is a mean and needn't be a level. Weight in a distant band can pull a mark far out, and the centre too.", "Densities of states are of both spins, and are converged to about 5%, except beside narrow peaks and in dips. Those at the Fermi level are averaged over about 0.1 eV, so beside a steep edge they take in its tail.", "The rest of the states lies in shells that aren't named, such as most elements' outer s, or in no orbital, as between the atoms. Most metals' empty p shells aren't projected on, so their neighbours' counts and shares take in part of that weight.", "The remaining notes are on the crystal's structure and ground state.", "r²SCAN puts the magnetic metals Cr, Fe and Co too low in energy beside many of their compounds, so one that has been made can seem unstable, most of all where that element is among its competing phases.", "r²SCAN can give a metal moments that are too large, or that the real one lacks, and can choose the wrong order."], "caution": "The crystal's structure or ground state is in some doubt; see the notes after the results.", "values": {"filled_shells": {"Fe 3d": {"electrons_per_atom": 6.3, "centre_eV": -4.13, "lower_mark_eV": -5.6, "upper_mark_eV": -1.4}, "Pd 4d": {"electrons_per_atom": 9.4, "centre_eV": -2.81, "lower_mark_eV": -4.9, "upper_mark_eV": -0.8}, "Cu 3d": {"electrons_per_atom": 9.8, "centre_eV": -2.24, "lower_mark_eV": -3.9, "upper_mark_eV": -1.0}}, "states_at_the_fermi_level_per_eV_per_atom": 0.47, "mean_states_per_eV_per_atom_in_ranges_from_the_fermi_level": {"−1.5 to 0 eV": 1.46, "−0.3 to 0 eV": 0.65, "0 to 0.3 eV": 0.5, "0 to 1.5 eV": 0.56}, "shares_at_the_fermi_level_percent": {"Pd 4d": 65, "Fe 3d": 9, "Cu 3d": 7, "the rest": 19}, "states_at_the_fermi_level_per_eV_per_atom_of_its_element": {"Fe 3d": 0.4, "Pd 4d": 0.46, "Cu 3d": 0.15}}, "structure": {"cell": {"a": 8.327, "b": 3.914, "c": 7.995, "beta": 104.96}, "sites": [["Fe", "2a", 0, 0, 0], ["Pd", "4i", 0.0024, 0, 0.3205], ["Pd", "4i", 0.3338, 0, 0.4444], ["Pd", "4i", 0.338, 0, 0.1035], ["Cu", "4i", 0.3281, 0, 0.7748]], "relaxed_in": "r²SCAN", "starting_structure": "a calculated one from the Alexandria database"}, "ground_state": {"method": "r²SCAN", "program": "our DFT code", "energy_above_hull_meV_per_atom": 26, "magnetic_order": "ferromagnetic"}, "notes_on_the_results": {"notes": ["Within 1.5 eV of the Fermi level the density of states, per eV and atom and averaged over about 0.1 eV, is highest (2.02) at the lower end of that range. Within 1.5 eV of the Fermi level it is lowest (0.34) at the upper end of that range.", "The remaining notes are on the crystal's structure and ground state.", "The crystal lies 26 meV per atom above another structure of this formula, one built by analogy with a form of FeNi₂Pd₆, in space group Fmmm."]}, "run_times": {"this_property": ["Our DFT code, r²SCAN single point with density of states (9 atoms, 500 k-points, 3,249-point k-mesh for the density of states, spin-polarised): 89 s on 16 vCPUs (AMD EPYC)."]}}